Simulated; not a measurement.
{"formula": "Cs2AgF4", "space_group": "Cmce", "property": "magnetic ordering temperature, exchange couplings and magnons", "method": {"name": "r²SCAN fit to collinear orders' energies, with a classical Monte Carlo", "program": "The DFT code and UppASD 6.0.2", "known_error": "Our tests had too few crystals with such spins to give its error."}, "notes": ["These values belong to the calculated collinear order, which may well not be the real one, and another order would have others.", "The couplings are from the energies of collinear orders, with the relaxed crystal held. 15 runs were made, in cells of up to 28 atoms. The k-meshes have 32 to 64 points.", "The Curie–Weiss temperature is much rougher than an ordering temperature, and can have the wrong sign where couplings compete.", "A coupling's neighbours are the number of such pairs that an atom of its first site has, on average.", "With the same couplings, quantum spins S would have mean-field and Curie–Weiss temperatures (S + 1)/S times as large as these classical ones.", "The remaining notes are on the crystal's structure and ground state.", "r²SCAN can choose the wrong magnetic order, or give one to a crystal that really has none."], "caution": "Some of these results are doubtful; see the notes after them.", "values": {"curie_temperature_K": 16, "mean_field_temperature_K": 82, "curie_weiss_temperature_K": 82, "model_keeps_the_order": true, "magnon_bandwidth_meV": 104, "mean_spins_with_what_they_induce_μB": {"Ag": 1.0}, "chief_couplings": [{"pair": "Ag–Ag", "distance_Å": 4.56, "neighbours": 4, "J_meV": 6.49}, {"pair": "Ag–Ag", "distance_Å": 6.45, "neighbours": 4, "J_meV": 0.18}, {"pair": "Ag–Ag", "distance_Å": 9.12, "neighbours": 2, "J_meV": -2.73}]}, "structure": {"cell": {"a": 14.309, "b": 6.45, "c": 6.45}, "sites": [["Cs", "8d", 0.3571, 0, 0], ["Ag", "4a", 0, 0, 0], ["F", "8d", 0.1491, 0, 0], ["F", "8f", 0, 0.2307, 0.2307]], "relaxed_in": "r²SCAN", "starting_structure": "a calculated one from the Materials Project"}, "measured": ["The measured magnetic order is ferromagnetic, at 5 K, by SQUID magnetometry, on a powder (McLain et al., arXiv:cond-mat/0509194, 2005).", "The measured Curie temperature is about 15 K, by SQUID magnetometry, on a powder (McLain et al., arXiv:cond-mat/0509194, 2005).", "The measured Weiss temperature is 30 K, from the paramagnetic susceptibility (quoted by Radwanski and Ropka, arXiv:0804.4111, 2008).", "A real order can be non-collinear, or repeat over a longer distance than any of the few arrangements that are calculated.", "A measured Weiss temperature is the intercept of a fit, and depends on the range that is fitted and on the crystal field as well as on the exchange."], "ground_state": {"method": "r²SCAN", "program": "dft", "energy_above_hull_meV_per_atom": 0, "magnetic_order": "ferromagnetic", "kind_of_order_is_decided_in_this_method": false}, "notes_on_the_results": {"notes": ["They are fitted to E = −Σ J e·e over pairs of unit vectors, so a positive J favours parallel spins. There are 6 couplings, out to 9.1 Å, which take in those of longer bonds. Of the couplings, 2 are too small to tell from none, and taken as none. The fit misses the energies by 0.06 meV per spin, where those energies span 26 meV per spin. Divalent silver is like divalent copper, for which KCuF₃ came out over four times too warm, and it has hardly been tested here.", "All of one atom's couplings add up to: Ag +21.2 meV.", "In the model this order is stable against every small turn, so no spiral, canting or other order lies lower.", "In one direction its order has next to no stiffness, since its layers or chains are hardly coupled or since couplings cancel, and a lone layer or chain of such spins never quite orders. So the Monte Carlo's figure is only an estimate: the temperature at which the order spreads across the finite sample that was simulated, or across one of its layers. Whether and where the real crystal orders would depend on its anisotropy and on quantum fluctuations, which are left out.", "The magnons are from linear spin-wave theory without anisotropy, and the long waves depend too much on distant couplings to be settled.", "The remaining notes are on the crystal's structure and ground state.", "The magnetic order is undecided, since the lowest states are too close to rank with confidence.", "Without a U, the gap in r²SCAN of a compound with moments on an open d shell can be several times too narrow."]}, "run_times": {"this_property": ["r²SCAN single point, 13 runs (28 atoms, spin-polarised): from 13 s (32 k-points) to 36 s (40 k-points) on 16 vCPUs, summing to 4.3 min.", "r²SCAN single point, 2 runs (14 atoms, 64 k-points, spin-polarised): 21 to 24 s each on 4 vCPUs (AMD EPYC).", "UppASD, classical Heisenberg Monte Carlo temperature scan with the model's ground state and spin waves (2 spins and 10 couplings per cell, supercells of some thousands of spins): 48 s on 16 vCPUs (AMD EPYC).", "Together these used 85 vCPU-minutes."]}}